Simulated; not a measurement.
{"molecule": "Mo(CO)5(N2)", "what": "The cross section and rate for the ionisation of pentacarbonyl(dinitrogen)molybdenum by electrons, with its polarisability, in the gas", "formula": "C5MoN2O5", "ligands": {"CO": "carbonyl", "N2": "dinitrogen"}, "about": "Each species is calculated as one molecule in vacuum, in its lowest form found. Molecules are chosen to fill series, and some have never been made.", "series": ["The ions of M(CO)5(N2), in the gas", "The ions of Mo(CO)5L (L neutral), in the gas", "The ions of Mo(CO)ₙ(N2), in the gas"], "method": {"structure": "The lowest form found of the neutral, a singlet, from starts that the learned potential OrbMol-v2 proposed. It was relaxed in ωB97X-D3(BJ), in PySCF.", "cross_section": "The binary-encounter-Bethe (BEB) model of Kim and Rudd (Phys. Rev. A 50, 3954), a formula with no fitted constant, on the binding and kinetic energies of Hartree–Fock orbitals from PySCF 2.15.1. Those are in def2-TZVP. The level with the largest share (100%) of the orbital that ωB97X-D3(BJ)'s ion lacks is moved to ωB97M-V's vertical ionisation energy, as is any that lies above that, and the others keep Hartree–Fock's energies, which are often too deep. The rates depend strongly on those levels, so they're rougher than the peak. It's the total over all the ions that a collision gives, but leaves out excitation followed by autoionisation. Orbitals of like energies are listed together. Atoms beyond Ne have that basis uncontracted, and SBKJC core potentials, after Huo and Kim (Chem. Phys. Lett. 319, 576). Ionisation from those cores is left out.", "on_G₀W₀'s_levels": "The same sum, on ωB97X-D3(BJ)'s orbitals in that basis, with their binding energies from PySCF's G₀W₀ (density-fitted, by analytic continuation), and with no level moved. Each estimates a band of the photoelectron spectrum, without spin–orbit coupling, though beyond about 20 eV a real band often breaks up into satellites. Levels that DFT puts deeper than 40 eV only keep DFT's energies, and are marked so. A level's make-up is Löwdin's, in the free atoms' orbitals.", "dipole_and_polarisability": "ωB97M-V without its VV10 term, in PySCF, with all electrons in x2c-TZVPPall and diffuse functions. The polarisability is the electronic part alone, from the dipole in small static fields."}, "checks_against_measurements": ["On 1 measured peak cross section of a transition metal's compound, BEB on Hartree–Fock's levels is off by 0.30 Å² (2.0%), but that is too few to judge. BEB on G₀W₀'s levels is off by 9.7%.", "The rates, and the cross sections away from the peak, aren't checked.", "On 23 measured first photoelectron bands of transition metals' compounds (mostly closed shells), G₀W₀ is off by a mean of 0.25 eV (2.6%) and at most 0.7 eV, which passes the limit of 5% that was set beforehand. Their deeper levels aren't checked.", "On 16 measured polarisabilities (of hydrides, halides, three metallocenes and OsO4), ωB97M-V is off by a mean of 0.31 Å³ (3.6%), which passes the limit of 6% that was set beforehand, as do its trends. It had no case like this one, so this counts as unchecked."], "doubts": ["Some of these results are doubtful; see the notes after them."], "vertical_ionisation_energy_eV": {"ωB97M-V": 8.08, "PBE0-D3(BJ)": 8.45, "r²SCAN-D4": 8.59, "B2GP-PLYP-D3(BJ)": 8.5}, "Hartree–Fock_orbitals_[binding_eV,kinetic_eV,electrons]": [[8.7, 44.8, 4, "moved to the ionisation energy"], [8.8, 43.8, 2], [16.0, 51.7, 4], [16.5, 52.6, 2], [17.1, 53.9, 6], [17.6, 51.7, 12], [17.8, 48.8, 4], [18.3, 44.0, 4], [18.6, 51.6, 2], [19.2, 53.4, 2], [21.8, 70.3, 6], [22.2, 66.8, 4], [23.4, 57.7, 2], [41.1, 76.2, 12], [50.0, 49.0, 6], [81.1, 32.6, 2], [309.7, 436.2, 10], [428.0, 602.1, 4], [562.1, 794.4, 10]], "BEB_cross_section_Å²": {"10 eV": 0.859, "12 eV": 1.84, "15 eV": 3.06, "20 eV": 5.68, "30 eV": 11.9, "50 eV": 17.9, "70 eV": 20.0, "100 eV": 20.4, "200 eV": 17.4, "500 eV": 10.8, "1000 eV": 6.71}, "its_peak": {"eV": 91, "Å²": 20.4}, "BEB_rate_coefficient_for_Maxwellian_electrons_m³_per_s": {"kT = 2 eV": {"value": 9e-16, "with_the_methods'_highest_and_lowest_ionisation_energies": [7e-16, 9e-16]}, "kT = 3 eV": {"value": 5.1e-15, "with_the_methods'_highest_and_lowest_ionisation_energies": [4.2e-15, 5.1e-15]}, "kT = 5 eV": {"value": 2.6e-14, "with_the_methods'_highest_and_lowest_ionisation_energies": [2.3e-14, 2.6e-14]}, "kT = 10 eV": {"value": 1.2e-13, "with_the_methods'_highest_and_lowest_ionisation_energies": [1.2e-13, 1.2e-13]}}, "on_G₀W₀'s_levels": {"G₀W₀_levels_[binding_eV,kinetic_eV,electrons,make-up]": [[8.1, 47.4, 4, "66% Mo 4d"], [8.3, 47.0, 2, "64% Mo 4d, 23% O 2p"], [13.8, 52.7, 4, "41% C 2s, 28% C 2p"], [14.3, 54.4, 2, "26% O 2p, 25% C 2s"], [15.3, 54.8, 4, "68% O 2p, 28% C 2p"], [15.4, 50.9, 2, "29% Mo 4d, 25% O 2p"], [15.8, 53.4, 14, "63% O 2p, 29% C 2p"], [16.1, 54.6, 2, "38% N 2p, 20% N 2s"], [16.3, 51.9, 4, "46% O 2p, 26% C 2p"], [17.0, 45.8, 4, "86% N 2p"], [18.4, 69.2, 2, "51% O 2p"], [18.9, 70.3, 6, "55% O 2p, 21% O 2s"], [19.1, 62.8, 2, "31% O 2p, 21% C 2s"], [20.0, 57.0, 2, "36% N 2s, 34% N 2p"], [34.6, 78.7, 10, "58% O 2s"], [35.1, 70.9, 2, "67% N 2s, 29% N 2p"], [44.7, 49.2, 6, "96% Mo 4p", "DFT's"], [71.7, 32.9, 2, "93% Mo 4s", "DFT's"], [283.1, 435.4, 10, "99% C 1s", "DFT's"], [395.9, 601.2, 4, "100% N 1s", "DFT's"], [525.4, 793.7, 10, "100% O 1s", "DFT's"]], "BEB_cross_section_Å²": {"10 eV": 0.942, "12 eV": 1.92, "15 eV": 3.26, "20 eV": 7.39, "30 eV": 14.7, "50 eV": 21.4, "70 eV": 23.5, "100 eV": 23.7, "200 eV": 20.0, "500 eV": 12.3, "1000 eV": 7.6}, "its_peak": {"eV": 87, "Å²": 23.9}, "BEB_rate_coefficient_for_Maxwellian_electrons_m³_per_s": {"kT = 2 eV": 9.9e-16, "kT = 3 eV": 5.8e-15, "kT = 5 eV": 3.1e-14, "kT = 10 eV": 1.5e-13}, "agreement": "Its first level, at 8.08 eV, is within 1% of ωB97M-V's vertical ionisation energy without its spin–orbit shift. Its peak is 17% above that on Hartree–Fock's levels, and its rate at kT = 3 eV is 14% above theirs."}, "in_ωB97M-V": {"dipole_moment_D": 1.95, "mean_polarisability_Å³": 21.2}, "atoms_in_ωB97X-D3(BJ)_Å": "Mo 0.000 0.000 0.000; C 0.145 1.173 -1.610; O 0.225 1.846 -2.535; C -1.597 -0.952 -0.883; O -2.478 -1.455 -1.406; C -1.284 1.372 0.839; O -1.994 2.155 1.270; C 1.287 -1.334 -0.896; O 2.002 -2.049 -1.424; C 1.604 0.993 0.825; O 2.496 1.565 1.249; N -0.162 -1.274 1.751; N -0.243 -1.916 2.634", "notes_on_the_results": {"doubts": ["ωB97M-V lies 0.37 eV outside the other functionals' range for the vertical ionisation energy, so the main value is unsure. In smaller compounds of transition metals where it did so, CCSD(T) usually lay towards the others."]}, "run_times": ["ωB97X-D3(BJ) relaxations of a neutral species, with its vibrations, and its single points in four functionals and with spin–orbit coupling, and its ions at that structure, its Hartree–Fock orbitals and its dipole in small fields, in PySCF (13 atoms): 2,223 s on 16 vCPUs (AMD EPYC).", "ωB97X-D3(BJ) single points of a neutral and its cation, with the neutral's Hartree–Fock orbitals and G0W0 levels, in PySCF (13 atoms): 239 s on 16 vCPUs (AMD EPYC)."]}